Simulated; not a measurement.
{"formula": "La2Co5Ni5", "space_group": "Pmmm", "property": "plasma frequency and Fermi velocity", "method": {"name": "r²SCAN", "program": "The DFT code and BoltzTraP2 26.3.1", "known_error": "In our tests on 28 metals, its plasma frequencies missed the measured ones by 13% in the median and were mostly too high, most of all in the magnets Fe and FeSn, at 1.7 and 2.6 times the measured."}, "notes": ["BoltzTraP2 interpolated the bands from 1368 irreducible k-points. The sums over the Fermi surface are at 300 K, without spin–orbit coupling. The plasma frequency is Drude's, unscreened. All electrons are taken to have one mean free path λ, which isn't calculated. Correlations that make electrons heavier are left out.", "These are the figures of the magnetic order that is given, and can change much with that order.", "The remaining notes are on the crystal's structure and ground state.", "r²SCAN puts the magnetic metals Cr, Fe and Co too low in energy beside many of their compounds, so one that has been made can seem unstable, most of all where that element is among its competing phases.", "r²SCAN can give a metal moments that are too large, or that the real one lacks, and can choose the wrong order."], "values": {"plasma_frequency_eV": 3.54, "rms_fermi_velocity_1e5_m_per_s": 3.1, "resistivity_times_mean_free_path_1e-16_ohm_m2": 15.0, "lowest_plasma_frequency_eV": 3.13, "highest_plasma_frequency_eV": 4.04, "resistivity_times_mean_free_path_along_best_axis_1e-16_ohm_m2": 12.3, "resistivity_times_mean_free_path_along_worst_axis_1e-16_ohm_m2": 18.6, "spin_polarisation_of_current_percent": 45}, "structure": {"cell": {"a": 3.901, "b": 5.076, "c": 8.72}, "sites": [["La", "1a", 0, 0, 0], ["La", "1g", 0, 0.5, 0.5], ["Co", "1d", 0.5, 0, 0.5], ["Co", "2q", 0, 0, 0.3436], ["Co", "2r", 0, 0.5, 0.1682], ["Ni", "1f", 0.5, 0.5, 0], ["Ni", "4v", 0.5, 0.2474, 0.2465]], "relaxed_in": "r²SCAN", "starting_structure": "a calculated one from the Alexandria database"}, "ground_state": {"method": "r²SCAN", "program": "dft", "energy_above_hull_meV_per_atom": 97, "magnetic_order": "ferromagnetic"}, "notes_on_the_results": {"notes": ["The plasma frequency is 4.04 eV along a, 3.38 along b and 3.13 along c, with a root mean square of 3.54.", "The resistivity times λ is 12.3 × 10⁻¹⁶ Ω m² along a, 15.3 along b and 18.6 along c, with a harmonic mean of 15.0.", "The mean plasma frequency is 3.01 eV for the majority spin and 1.86 eV for the minority spin, which add in squares. In these sums the two spins have 0.16 and 0.55 states per eV and atom, with root-mean-square velocities of 5.50 and 1.85 × 10⁵ m/s. With one relaxation time, the current's spin polarisation is 45%, in favour of the majority spin."]}, "run_times": {"this_property": ["r²SCAN single point with band energies, 11 runs (12 atoms, 504 k-points, spin-polarised): from 51 s to 2.6 min (both of those: bands at 342 k-points) on 16 vCPUs (Intel Xeon), summing to 15 min.", "BoltzTraP2, band interpolation and Boltzmann transport, 4 runs (12 atoms, 20 bands): from 8 s (90 irreducible k-points) to 17 s (1,368 irreducible k-points) on 4 vCPUs (AMD EPYC), summing to 43 s.", "Together these used 4.0 vCPU-hours."]}}